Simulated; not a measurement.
{"formula": "Co2Pd", "space_group": "Pnma", "property": "magnetocrystalline anisotropy and orbital moments", "method": {"name": "r²SCAN with spin–orbit coupling, in the projected form, by second variation, summed by tetrahedra, without the spins' canting", "program": "dft", "known_error": "On 20 ferromagnetic metals in our tests, given their measured structures and orders, it had the measured easy direction for 16 and the anisotropy constant within a factor of two for 10, but another order can reverse its sign. r²SCAN has no unique form for spins that can tilt. On 60 random magnets with small cells, in the DFT code but with smearing, older PAW data and coarser k-meshes, the spin–orbit part in its multicollinear form, which we trust less, differed from the projected form's by a median of 21%, and had the other sign for 6."}, "notes": ["The anisotropy field is 2K/M, the magnetic hardness is √(K/μ₀M²), and the bound on the energy product is for a coercivity as large as that field.", "The anisotropy is for 0 K, and includes the dipolar energy. We haven't tested the orbital moments against measurements.", "An element's sites are numbered as they come in the structure.", "The remaining notes are on the crystal's structure and ground state.", "r²SCAN puts the magnetic metals Cr, Fe and Co too low in energy beside many of their compounds, so one that has been made can seem unstable, most of all where that element is among its competing phases.", "r²SCAN can give a metal moments that are too large, or that the real one lacks, and can choose the wrong order."], "values": {"anisotropy_constant_MJ_per_m3": 0.18, "anisotropy_energy_meV_per_magnetic_atom": 0.021, "easy_axis": "c", "hard_axis": "a", "direction_is_clear_of_the_k_point_error": true, "anisotropy_field_T": 0.35, "magnetic_hardness_parameter": 0.36, "bound_on_the_energy_product_kJ_per_m3": 264, "spin_magnetisation_T": 1.3, "orbital_moments_μB": {"spins along c": {"Co1": 0.092, "Co2": 0.083, "Pd": 0.027}, "spins along b": {"Co1": 0.082, "Co2": 0.089, "Pd": 0.028}}}, "structure": {"cell": {"a": 4.551, "b": 4.181, "c": 7.753}, "sites": [["Co", "4c", 0.1494, 0.25, 0.0013], ["Co", "4c", 0.1874, 0.25, 0.3248], ["Pd", "4c", 0.1457, 0.25, 0.6562]], "relaxed_in": "r²SCAN", "starting_structure": "a calculated one from the Alexandria database"}, "ground_state": {"method": "r²SCAN", "program": "dft", "energy_above_hull_meV_per_atom": 68, "magnetic_order": "ferromagnetic"}, "notes_on_the_results": {"notes": ["Spin–orbit coupling is added to the collinear state by second variation. In r²SCAN the spin moments within atomic spheres are Co1 2.08, Co2 2.05, Pd 0.31 μB. The magnetic atoms are taken to be those of Co1 and Co2.", "The easiest direction is c. Spins along b cost 0.0207 meV per magnetic atom more, and along a, the hardest, 0.0803. The barrier between the first two is K = 0.180 MJ/m³, to within about 0.033 from the k-points and how they are summed.", "In meV per magnetic atom, the energy along b less that along c is made of +0.0195 from spin–orbit coupling in second variation with smearing, −0.0017 from removing the smearing and +0.0029 from the dipolar fields between the atoms (without a sample's shape). Half the change in each element's spin–orbit energy is Co +0.0130, Pd +0.0087. That splits what two elements cause together equally between them, and would add up to the first part if second order were exact.", "Orbital moments are means over a site's atoms, projected on orthogonalised (Löwdin) atomic orbitals, in second variation, and positive where parallel to the atom's spin.", "The dipolar part is summed over the spin density of the run without spin–orbit coupling. It leaves out each atom's field on itself, taking an atom to be all the points that lie nearest to it. With touching spheres as the atoms, it would be +0.0027 meV per magnetic atom, in place of +0.0029.", "In its projected form, r²SCAN sees the spin density only along the direction that is being tested, so a tilt of the spins away from that direction has no exchange field. Symmetry lets the spins cant when they lie along some of these directions. The projected form leaves out the energy of that canting, which can exceed the whole anisotropy, and reverse its sign.", "The finest k-mesh has 2,560 points. The directions' energies are summed on it by tetrahedra, which have no smearing but converge more slowly with the k-mesh. The density, the spin and orbital moments and the elements' shares have a Gaussian smearing of 0.1 eV. The PAW data and the cutoff, of 561 eV, are the defaults of the DFT code."]}, "run_times": {"this_property": ["r²SCAN single point (12 atoms, 320 k-points, spin-polarised): 3.6 min on 8 vCPUs (Intel Xeon).", "NumPy and SciPy, dipolar sum over the spin density: 16 s on 8 vCPUs (Intel Xeon).", "r²SCAN single point with force-theorem magnetic anisotropy, continued from the converged state (12 atoms, 320 k-points, 2,560-point k-mesh for the non-self-consistent bands, spin-polarised): 16 min on 8 vCPUs (Intel Xeon).", "Together these used 2.6 vCPU-hours."]}}